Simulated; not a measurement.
{"formula": "YRh2", "space_group": "Fd-3m", "property": "relaxed structure and ground state", "method": {"name": "rev-vdW-DF2", "program": "VASP 6.6.1", "in_general": "The crystal is relaxed with density functional theory in VASP, a plane-wave PAW code, using rev-vdW-DF2, a nonlocal van der Waals functional, with spin. DFT starts from a learned potential's guess (PET-MAD or PET-OMat) where that lies near the starting structure, and from the starting structure too where the guess goes far. A few collinear magnetic orders are tried wherever a moment survives, and the relaxation keeps the starting symmetry unless such an order lowers it. All this is at 0 K, for perfectly ordered crystals, without zero-point energy, spin–orbit coupling or a Hubbard U. VASP gives the energies, forces and stresses, and our own optimiser moves the atoms and the cell, with the stress corrected for the finite cutoff."}, "values": {"volume_Å3_per_atom": 17.55, "density_g_per_cm3": 9.3, "formation_energy_eV_per_atom": -0.753, "band_gap_eV": 0.0, "magnetic_order": "none"}, "structure": {"origin_choice": 2, "cell": {"a": 7.496}, "sites": [["Y", "8a", 0.125, 0.125, 0.125], ["Rh", "16d", 0.5, 0.5, 0.5]], "relaxed_in": "rev-vdW-DF2", "starting_structure": "a measured one from the Crystallography Open Database", "before_relaxation": {"space_group": "Fd-3m", "origin_choice": 2, "cell": {"a": 7.488}, "sites": [["Y", "8a", 0.125, 0.125, 0.125], ["Rh", "16d", 0.5, 0.5, 0.5]]}}, "measured": ["Measured at an unlisted temperature: a = 7.488 Å (Transactions of the American Society for Metals 53, 479, 1961; COD 1537870). The relaxed volume is 0.3% larger."], "notes_on_the_results": {"notes": ["Relaxed YRh₂: space group Fd-3m, 6 atoms in the primitive cell, 17.55 Å³ per atom, 9.30 g/cm³", "Neighbours: Y has 12 Rh at 3.11 Å and 4 Y at 3.25 Å. Rh has 6 Rh at 2.65 Å and 6 Y at 3.11 Å [icosahedron].", "Formation energy: −0.753 eV per atom, from hcp Y (space group P6_3/mmc) and fcc Rh (space group Fm-3m).", "Magnetism: no moments. No lower state came from starting with parallel spins.", "Band gap (rev-vdW-DF2): none, so it is a metal. The density of states at the Fermi level, averaged over about 0.1 eV, is 0.51 per eV per atom."]}, "run_times": {"this_calculation": ["VASP, rev-vdW-DF2 single point, 4 runs (6 atoms): from 36 s (4×4×4 k-mesh, spin-polarised, light settings) to 1.9 min (6×6×6 k-mesh, spin-polarised, light settings) on 16 vCPUs, summing to 4.9 min.", "The learned potential PET-OMat, finite-difference Hessian to precondition DFT's relaxation (6 atoms): 10 s on 4 vCPUs (AMD EPYC).", "VASP, rev-vdW-DF2 relaxation (6 atoms, 6×6×6 k-mesh, 3 steps): 2.5 min on 16 vCPUs (AMD EPYC).", "VASP, rev-vdW-DF2 single point with band energies (6 atoms, 432 k-points, bands at 45 k-points): 76 s on 16 vCPUs (AMD EPYC).", "Together these used 2.3 vCPU-hours."]}}